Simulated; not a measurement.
{"formula": "SrCa3La2Sb2O12", "space_group": "P1", "property": "Mössbauer parameters", "of": {"nucleus": "121Sb"}, "method": {"name": "r²SCAN", "program": "dft", "known_error": "In our tests its isomer shifts missed 16 measured ones by 0.5 mm/s on average, and its quadrupole couplings missed 83 measured ones of various elements, three of them Sb's, by 10% in the median."}, "notes": ["The parameters are for atoms at rest. Velocities are for the γ ray of 37.13 keV. The coupling is eQVzz, for the ground level's tabulated quadrupole moment Q of −543 mb (Stone, IAEA, INDC(NDS)-0833, 2021). A site's number counts its element's sites in the structure's order.", "The isomer shift is against InSb, from the density at the nucleus by a straight line that is fitted to the measured shifts of 16 sites. In our tests that line put InSb itself at +0.47 mm/s, and not at zero. How well it ranks similar crystals hasn't been tested.", "Spin–orbit coupling is left out, which can move the gradients at and beside Sb. In our tests it moved some heavy elements' by next to nothing, and Bi's in Bi₂Se₃ by over half.", "The remaining notes are on the crystal's structure and ground state.", "The gap in r²SCAN is typically 20 to 30% too narrow, by our tests."], "values": {"sites": {"Sb1": {"isomer_shift_mm_per_s": 8.23, "quadrupole_coupling_mm_per_s": 1.19, "Vzz_1e21_V_per_m2": -2.72, "asymmetry": 0.56, "Vzz_axis": "at 17° to its shortest bond (to O)"}, "Sb2": {"isomer_shift_mm_per_s": 8.2, "quadrupole_coupling_mm_per_s": -0.85, "Vzz_1e21_V_per_m2": 1.95, "asymmetry": 0.49, "Vzz_axis": "at 29° to its shortest bond (to O)"}}, "mean_isomer_shift_mm_per_s": 8.21}, "structure": {"cell": {"a": 5.719, "b": 5.911, "c": 8.215, "alpha": 90.05, "beta": 90.09, "gamma": 90.08}, "sites": [["Sr", "1a", 0.0003, -0.0008, 0.0018], ["Ca", "1a", 0.4883, 0.9548, 0.7495], ["Ca", "1a", 0.5005, 0.4031, 0.5016], ["Ca", "1a", 0.9864, 0.4476, 0.2534], ["La", "1a", 0.4722, 0.5019, -0.0004], ["La", "1a", 0.9754, 0.8988, 0.4981], ["Sb", "1a", 0.4854, 0.9536, 0.2541], ["Sb", "1a", 0.9897, 0.4506, 0.7476], ["O", "1a", 0.1005, 0.4926, 0.5199], ["O", "1a", 0.1749, 0.7249, 0.8073], ["O", "1a", 0.2042, 0.7662, 0.2124], ["O", "1a", 0.2703, 0.2682, 0.8039], ["O", "1a", 0.314, 0.2365, 0.1923], ["O", "1a", 0.3811, 1.0058, 0.4827], ["O", "1a", 0.5756, 0.9071, 0.0221], ["O", "1a", 0.6663, 0.6747, 0.3161], ["O", "1a", 0.7103, 0.6369, 0.6944], ["O", "1a", 0.7704, 0.1334, 0.3021], ["O", "1a", 0.8131, 0.1709, 0.6892], ["O", "1a", 0.8798, 0.4209, 0.9792]], "relaxed_in": "r²SCAN", "starting_structure": "a calculated one from the Materials Project"}, "ground_state": {"method": "r²SCAN", "program": "dft", "energy_above_hull_meV_per_atom": 0, "magnetic_order": "none"}, "notes_on_the_results": {"notes": ["By Löwdin's projections, Sb1's valence shell holds 0.96 s and 1.80 p electrons, of which the p orbital along the axis of Vzz holds 0.60 electrons, and the two across it 0.60 each on average; Sb2's valence shell holds 0.96 s and 1.80 p electrons, of which the p orbital along the axis of Vzz holds 0.60 electrons, and the two across it 0.60 each on average. These counts move charge from anions to cations, so they compare only between sites with like neighbours, and to about 0.03 electron. In our tests an imbalance of under 0.2 electron followed the gradient poorly. In a few test crystals an s electron was worth about −19 mm/s of shift, and a p electron +1."]}, "run_times": {"this_property": ["r²SCAN single point with electric field gradients (20 atoms, 150 k-points): 25 s on 16 vCPUs (AMD EPYC).", "r²SCAN single point (20 atoms, 150 k-points): 31 s on 16 vCPUs (AMD EPYC).", "Together these used 15 vCPU-minutes."]}}